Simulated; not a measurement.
{"formula": "TiRuSb", "space_group": "Pnma", "property": "electric field gradients and quadrupole couplings", "method": {"name": "r²SCAN", "program": "dft", "known_error": "In our tests on 74 crystals, 83 quadrupole couplings of various elements lay typically 10% from the measured ones, and within 25% four times in five, though small ones can be far off."}, "notes": ["The gradients are for atoms at rest. Vzz is the tensor's principal value of largest size. A coupling is the size of eQVzz/h, for the isotope's tabulated quadrupole moment Q (Stone, IAEA, INDC(NDS)-0833, 2021).", "Spin–orbit coupling is left out, which can move the gradients at and beside Sb. In our tests it moved some heavy elements' by next to nothing, and Bi's in Bi₂Se₃ by over half."], "caution": "Some of these results are doubtful; see the notes after them.", "values": {"sites": {"Ti": {"Vzz_1e21_V_per_m2": 1.66, "asymmetry": 0.98, "isotope": "49Ti", "quadrupole_coupling_size_MHz": 9.9, "highest_NQR_line_MHz": 1.9}, "Ru": {"Vzz_1e21_V_per_m2": -4.06, "asymmetry": 0.81, "isotope": "101Ru", "quadrupole_coupling_size_MHz": 45.1, "highest_NQR_line_MHz": 12.3}, "Sb": {"Vzz_1e21_V_per_m2": -2.76, "asymmetry": 0.21, "Vzz_axis": "towards a neighbouring Ru", "isotope": "121Sb", "quadrupole_coupling_size_MHz": 36.2, "highest_NQR_line_MHz": 10.8}}}, "structure": {"cell": {"a": 6.659, "b": 4.165, "c": 7.67}, "sites": [["Ti", "4c", 0.0246, 0.25, 0.2317], ["Ru", "4c", 0.1225, 0.25, 0.5789], ["Sb", "4c", 0.2321, 0.25, 0.9066]], "relaxed_in": "r²SCAN", "starting_structure": "a guess, made by putting other elements into a known structure and scaling its cell"}, "ground_state": {"method": "r²SCAN", "program": "dft", "energy_above_hull_meV_per_atom": 179, "magnetic_order": "none"}, "notes_on_the_results": {"notes": ["By Löwdin's projections, Sb's p orbital along the axis of Vzz holds 1.23 electrons, and the two across it 1.20 each on average. These counts move charge from anions to cations, so they compare only between sites with like neighbours, and to about 0.03 electron. In our tests an imbalance of under 0.2 electron followed the gradient poorly.", "At Ti and Ru, a coarser mesh of k-points may change the gradient by up to a quarter, or by 0.04 × 10²¹ V/m² where it is small.", "Where the asymmetry is near 1, Vzz's sign and axis say little.", "The remaining notes are on the crystal's structure and ground state.", "Another structure of this formula, one from the Materials Project in space group F-43m, lies 87 meV per atom below the crystal."]}, "run_times": {"this_property": ["r²SCAN single point with electric field gradients, 2 runs (12 atoms): 12 s (420 k-points) and 18 s (840 k-points) on 16 vCPUs (AMD EPYC).", "r²SCAN single point (12 atoms, 420 k-points): 19 s on 16 vCPUs (AMD EPYC).", "Together these used 13 vCPU-minutes."]}}